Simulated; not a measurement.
{"material": "amorphous SiO₂/largely crystalline HfO₂ with an oxide layer of 50% Ga and 50% Yb", "family": "dipole layers between amorphous silica and largely crystalline hafnia", "design": {"dopant": "Ga", "codopant": "Yb", "share": 50}, "added_cations_1e14_per_cm2": {"Ga": 3.63, "Yb": 3.63}, "method": "Learned potentials made this structure. NEP89 quenched the two films, and PET-MAD relaxed them, and then, with every mass set to 25 u, melted the middle of the stack at 5000 K, held it at 3200 K for 4.5 ps, cooled it to 1400 K in 9 ps and then to 100 K, and relaxed it. r²SCAN in VASP at 420 eV (PAW, Γ point, dipole correction) then relaxed it for up to 12 steps, towards 0.12 eV/Å. Atoms tagged 0 stayed where the potentials put them, and those tagged 2 moved as one body. A threshold shift is the vacuum step of a blank, which is the same stack with a layer of HfO₂, less this stack's. The learned potential is poor for open 4f shells, so it melted Lu in place of Yb, and only the DFT relaxation tells the two apart. There Yb is trivalent, with its 4f electrons held in the core, so their levels are left out of the gap. Our DFT code has no PAW file of Eu, Gd or Yb with 4f in the core, so VASP calculated these cells. The undoped ones are our DFT code's.", "check_against_measurements": "This method missed its check: for six elements, differences between mean shifts were 0.32 V off, where 0.25 was allowed and predicting no change gives 0.44. That supports a large change's direction, and not its size. The other quantities are unchecked. No measured shift was compared for Ga. No measured shift was compared for Yb.", "limits": "There is no silicon channel, gate metal or fixed charge, and the layer was put at the interface by hand. The potentials have no explicit long-range electrostatics. PET-MAD's energies favour large dipoles more than r²SCAN's do, so it probably exaggerates differences between layers. The slab's free faces can set its gap. The melt's height is fixed by an assumed volume for each oxide, which the added thickness mostly repeats.", "note": "This is one small glass. Its step scatters from glass to glass by 0.6 to 1.2 V, depending on the layer, so only the mean of many is a prediction. A state's shares are of its weight inside VASP's PAW spheres, and another division would give other shares.", "zero_of_the_shifts": "The blank only adds HfO₂ to HfO₂, which should shift nothing, yet its vacuum step lies 0.26 ± 0.05 V from that of the stack with no layer, for an unknown cause. So the zero of these shifts is unsure by about that much, and those from the blank were mostly more negative than the measured ones.", "threshold_shift_of_all_cells_V": {"mean": 0.029, "standard_error": 0.077, "cells": 128, "mean_from_the_stack_with_no_layer": 0.294}, "r2SCAN": {"vacuum_step_hafnia_less_silica_eV": -0.074, "slab_gap_eV": 3.721, "highest_filled_state_shares": {"O": 0.93, "Si": 0.0, "Hf": 0.02, "Yb": 0.04, "Ga": 0.01}, "lowest_empty_state_shares": {"O": 0.46, "Si": 0.47, "Hf": 0.03, "Yb": 0.0, "Ga": 0.04}, "threshold_shift_V": -0.892, "largest_force_left_eV_per_angstrom": 0.163, "dopants": {"Ga": {"effective_coordination_number": 4.07, "oxygen_bond_angstrom": 1.868, "share_of_its_oxygens_on_Si": 0.38, "share_of_its_oxygens_on_Hf": 0.62}, "Yb": {"effective_coordination_number": 5.07, "oxygen_bond_angstrom": 2.182, "share_of_its_oxygens_on_Si": 0.32, "share_of_its_oxygens_on_Hf": 0.68}}, "Si_O_Si_bridges": 41, "oxygens_on_one_Si": 14, "O_O_bonds": 0}, "HSE06_on_that_structure": {"slab_gap_eV": 4.704}, "structure_from_the_learned_potentials": {"cell_angstrom": [10.5, 10.5, 29.0], "elements": "O Si Si Si O O O Si O O O O O O O Si O O Si Si O O Si O O Si O O Si O Si O Si O Si O O O Si O O O O O Si Si O O O Si O O O O Si O O Si O O O O O Si O Si O Si Si Si O O O O Hf O O O Hf Hf O Hf O Hf Hf O O Hf O O O O Hf O O O O Hf Hf O O O Hf O O Hf O O O O Hf O Hf Hf O O Hf Hf Hf O O O O O O O O O Hf O O Hf Hf Hf Hf O O O O Hf O O O O O Yb Yb O O O O O Ga O O O O Ga O Yb O Ga Ga Yb", "tags": "00010101100101010011101101110001011110000001000010010101011110101100010112121211111222221212111212222222112122211212121121221211112122121122211111111111111111111111", "positions_angstrom": [[7.743, 0.365, 5.702], [9.655, 6.299, 8.321], [7.18, 1.645, 6.577], [9.132, 7.192, 11.387], [1.966, 5.513, 5.904], [2.486, 3.346, 9.856], [10.245, 7.582, 7.536], [2.743, 9.734, 10.367], [2.623, 0.944, 10.677], [6.762, 8.245, 5.507], [7.498, 1.3, 8.155], [0.355, 2.413, 11.056], [8.402, 5.485, 7.67], [2.61, 3.341, 13.019], [0.429, 5.288, 8.242], [1.784, 9.399, 13.037], [3.124, 0.401, 6.928], [3.268, 7.054, 7.666], [7.163, 9.313, 14.321], [2.634, 4.919, 13.538], [6.753, 9.481, 12.639], [9.973, 4.476, 5.95], [4.422, 5.803, 11.393], [2.977, 5.78, 12.151], [5.882, 6.712, 7.495], [6.656, 6.513, 13.253], [8.587, 0.854, 12.054], [7.096, 10.094, 10.251], [1.796, 0.036, 7.798], [5.55, 1.588, 6.378], [4.544, 6.226, 8.253], [9.058, 8.808, 11.34], [3.195, 3.532, 8.345], [9.297, 6.644, 9.867], [7.66, 3.888, 14.484], [3.433, 9.678, 13.363], [6.699, 5.182, 14.104], [1.057, 1.199, 8.693], [6.973, 10.341, 8.704], [4.412, 6.795, 5.368], [4.245, 4.676, 7.87], [9.366, 8.758, 5.516], [4.045, 2.17, 8.453], [4.901, 4.246, 11.293], [7.913, 9.271, 6.096], [8.308, 4.665, 6.273], [7.144, 5.593, 5.469], [2.264, 9.379, 8.844], [10.129, 1.9, 15.215], [2.872, 6.86, 6.088], [5.365, 10.351, 8.346], [4.506, 6.388, 9.868], [7.734, 9.245, 7.745], [1.728, 9.08, 11.443], [6.051, 6.814, 5.883], [8.571, 4.336, 15.759], [7.751, 3.126, 6.247], [8.012, 10.002, 11.584], [1.149, 5.397, 14.033], [10.321, 6.777, 12.372], [6.598, 1.195, 17.548], [1.903, 3.441, 7.333], [7.802, 6.677, 12.142], [0.908, 4.65, 6.81], [6.663, 7.705, 14.467], [0.35, 6.8, 13.905], [0.64, 10.018, 6.827], [0.274, 8.526, 6.336], [4.538, 0.976, 7.496], [1.436, 1.987, 10.043], [1.712, 7.989, 5.698], [0.867, 0.146, 13.437], [0.764, 3.877, 19.976], [2.262, 5.707, 21.811], [10.343, 2.104, 19.48], [10.235, 2.212, 21.604], [0.058, 8.913, 17.28], [2.263, 9.208, 21.814], [2.79, 1.152, 17.611], [1.094, 5.652, 18.945], [1.074, 4.41, 17.138], [7.744, 5.797, 19.307], [3.643, 7.654, 19.938], [3.728, 9.206, 23.211], [6.393, 0.463, 22.109], [7.508, 2.214, 21.812], [4.98, 5.712, 21.627], [6.393, 7.461, 22.11], [3.992, 8.275, 15.965], [5.023, 0.46, 23.584], [6.37, 4.296, 19.764], [7.838, 3.963, 23.628], [10.488, 9.236, 19.393], [3.768, 0.978, 19.366], [3.007, 4.956, 19.134], [7.505, 9.213, 21.814], [3.952, 2.883, 17.654], [3.728, 2.206, 23.211], [8.985, 2.212, 23.192], [10.277, 7.462, 23.559], [7.837, 0.464, 23.627], [10.234, 5.711, 21.604], [3.727, 5.706, 23.209], [4.98, 9.212, 21.628], [2.067, 10.076, 15.958], [4.278, 9.512, 19.647], [2.58, 7.456, 23.627], [1.915, 6.72, 17.322], [2.58, 3.957, 23.627], [5.024, 7.458, 23.584], [1.148, 0.457, 22.092], [5.947, 10.189, 14.952], [9.132, 7.409, 16.992], [1.148, 3.956, 22.089], [0.969, 0.423, 20.038], [2.58, 0.456, 23.632], [3.805, 2.668, 11.644], [8.985, 5.71, 23.192], [10.012, 3.329, 16.64], [4.099, 1.055, 15.95], [10.278, 3.958, 23.56], [8.661, 8.345, 19.015], [10.276, 0.461, 23.56], [5.024, 3.96, 23.585], [6.434, 7.105, 19.988], [4.981, 2.213, 21.628], [7.607, 8.822, 16.676], [3.618, 5.044, 14.772], [5.798, 7.642, 16.688], [9.612, 5.953, 18.401], [2.263, 2.205, 21.813], [4.551, 6.03, 19.594], [1.148, 7.458, 22.089], [8.984, 9.211, 23.192], [7.41, 10.012, 18.491], [7.507, 5.712, 21.812], [0.896, 7.491, 19.928], [7.335, 6.382, 17.449], [7.838, 7.461, 23.626], [6.393, 3.962, 22.11], [10.233, 9.211, 21.604], [4.997, 1.34, 12.301], [6.214, 0.27, 19.981], [6.62, 2.707, 14.874], [9.045, 3.096, 18.35], [3.209, 4.815, 16.824], [10.482, 10.357, 15.42], [5.312, 6.723, 12.386], [8.68, 9.695, 14.421], [1.346, 8.124, 13.959], [9.093, 0.4, 19.104], [9.815, 7.005, 15.132], [2.254, 8.438, 16.988], [0.891, 1.775, 17.707], [2.636, 9.597, 18.372], [4.828, 6.143, 17.565], [8.617, 3.561, 13.253], [3.829, 9.926, 15.17], [4.251, 9.348, 10.703], [5.44, 2.286, 19.14], [5.518, 8.981, 18.161], [4.964, 10.057, 12.196], [5.921, 1.433, 15.862], [9.969, 2.062, 12.933]]}, "structure_after_r2SCAN": {"cell_angstrom": [10.5, 10.5, 29.0], "elements": "O Si Si Si O O O Si O O O O O O O Si O O Si Si O O Si O O Si O O Si O Si O Si O Si O O O Si O O O O O Si Si O O O Si O O O O Si O O Si O O O O O Si O Si O Si Si Si O O O O Hf O O O Hf Hf O Hf O Hf Hf O O Hf O O O O Hf O O O O Hf Hf O O O Hf O O Hf O O O O Hf O Hf Hf O O Hf Hf Hf O O O O O O O O O Hf O O Hf Hf Hf Hf O O O O Hf O O O O O Yb Yb O O O O O Ga O O O O Ga O Yb O Ga Ga Yb", "tags": "00010101100101010011101101110001011110000001000010010101011110101100010112121211111222221212111212222222112122211212121121221211112122121122211111111111111111111111", "positions_angstrom": [[7.743, 0.365, 5.702], [9.655, 6.299, 8.321], [7.18, 1.645, 6.577], [9.223, 7.15, 11.378], [1.966, 5.513, 5.904], [2.508, 3.332, 9.853], [10.245, 7.582, 7.536], [2.816, 9.696, 10.349], [2.692, 0.908, 10.633], [6.762, 8.245, 5.507], [7.498, 1.3, 8.155], [0.422, 2.363, 11.088], [8.402, 5.485, 7.67], [2.773, 3.226, 12.938], [0.429, 5.288, 8.242], [1.927, 9.291, 13.024], [3.124, 0.401, 6.928], [3.268, 7.054, 7.666], [7.363, 9.205, 14.419], [2.75, 4.798, 13.472], [6.868, 9.395, 12.661], [9.973, 4.476, 5.95], [4.521, 5.728, 11.356], [3.08, 5.69, 12.106], [5.882, 6.712, 7.495], [6.766, 6.429, 13.231], [8.648, 0.812, 11.96], [7.126, 10.042, 10.24], [1.796, 0.036, 7.798], [5.55, 1.588, 6.378], [4.544, 6.226, 8.253], [9.122, 8.759, 11.306], [3.195, 3.532, 8.345], [9.312, 6.615, 9.854], [7.8, 3.827, 14.462], [3.578, 9.565, 13.315], [6.812, 5.105, 14.096], [1.057, 1.199, 8.693], [6.973, 10.341, 8.704], [4.412, 6.795, 5.368], [4.245, 4.676, 7.87], [9.366, 8.758, 5.516], [4.045, 2.17, 8.453], [5.007, 4.18, 11.191], [7.913, 9.271, 6.096], [8.308, 4.665, 6.273], [7.144, 5.593, 5.469], [2.264, 9.379, 8.844], [10.227, 1.797, 15.178], [2.872, 6.86, 6.088], [5.365, 10.351, 8.346], [4.546, 6.379, 9.857], [7.734, 9.245, 7.745], [1.828, 9.014, 11.424], [6.051, 6.814, 5.883], [8.737, 4.269, 15.725], [7.751, 3.126, 6.247], [8.061, 9.936, 11.577], [1.248, 5.25, 13.94], [10.461, 6.722, 12.291], [6.782, 1.055, 17.463], [1.903, 3.441, 7.333], [7.927, 6.598, 12.148], [0.908, 4.65, 6.81], [6.799, 7.605, 14.437], [0.498, 6.685, 13.822], [0.64, 10.018, 6.827], [0.274, 8.526, 6.336], [4.538, 0.976, 7.496], [1.484, 1.96, 10.052], [1.712, 7.989, 5.698], [1.001, 0.03, 13.439], [0.967, 3.698, 19.858], [2.452, 5.542, 21.679], [10.535, 1.93, 19.367], [10.425, 2.047, 21.473], [0.248, 8.735, 17.204], [2.453, 9.043, 21.682], [2.959, 0.986, 17.55], [1.273, 5.489, 18.85], [1.264, 4.247, 17.064], [7.931, 5.643, 19.202], [3.85, 7.49, 19.822], [3.918, 9.042, 23.08], [6.583, 0.299, 21.978], [7.698, 2.05, 21.68], [5.17, 5.548, 21.495], [6.583, 7.296, 21.978], [4.173, 8.11, 15.882], [5.213, 0.296, 23.452], [6.541, 4.158, 19.644], [8.029, 3.799, 23.496], [10.624, 9.068, 19.313], [3.976, 0.797, 19.279], [3.187, 4.818, 19.038], [7.695, 9.048, 21.683], [4.126, 2.719, 17.598], [3.918, 2.041, 23.08], [9.175, 2.047, 23.06], [10.467, 7.297, 23.427], [8.027, 0.3, 23.495], [10.424, 5.546, 21.472], [3.917, 5.542, 23.077], [5.17, 9.047, 21.496], [2.235, 9.924, 15.877], [4.488, 9.331, 19.525], [2.77, 7.291, 23.496], [2.09, 6.541, 17.237], [2.77, 3.792, 23.495], [5.214, 7.293, 23.453], [1.338, 0.292, 21.96], [6.096, 10.099, 14.932], [9.301, 7.26, 16.904], [1.338, 3.792, 21.958], [1.159, 0.243, 19.9], [2.77, 0.291, 23.5], [3.948, 2.579, 11.554], [9.175, 5.546, 23.06], [10.169, 3.227, 16.578], [4.237, 0.939, 15.892], [10.469, 3.794, 23.428], [8.805, 8.198, 18.855], [10.466, 0.296, 23.428], [5.214, 3.795, 23.454], [6.621, 6.946, 19.877], [5.171, 2.049, 21.497], [7.787, 8.72, 16.456], [3.739, 4.935, 14.7], [5.955, 7.465, 16.595], [9.794, 5.805, 18.29], [2.453, 2.041, 21.682], [4.742, 5.864, 19.486], [1.338, 7.293, 21.958], [9.174, 9.046, 23.06], [7.581, 9.885, 18.361], [7.697, 5.547, 21.681], [1.064, 7.339, 19.81], [7.512, 6.28, 17.37], [8.028, 7.296, 23.494], [6.583, 3.798, 21.978], [10.423, 9.046, 21.473], [5.11, 1.246, 12.203], [6.423, 0.104, 19.864], [6.772, 2.641, 14.861], [9.229, 2.95, 18.284], [3.391, 4.642, 16.759], [10.65, 10.267, 15.424], [5.429, 6.627, 12.351], [8.87, 9.669, 14.319], [1.537, 7.971, 13.9], [9.274, 0.238, 18.988], [9.953, 6.902, 15.034], [2.435, 8.258, 16.883], [1.052, 1.607, 17.582], [2.906, 9.435, 18.229], [5.008, 5.963, 17.455], [8.736, 3.508, 13.216], [4.01, 9.789, 15.125], [4.33, 9.303, 10.639], [5.612, 2.124, 19.071], [5.752, 8.801, 18.06], [5.096, 9.949, 12.151], [6.056, 1.339, 15.803], [10.025, 1.932, 12.941]]}, "run_times": ["melt and quench of 2 cells with the learned potential PET-MAD, 64 runs (164 atoms): 2,583 to 5,877 s each on 4 vCPUs (AMD EPYC, Intel Xeon).", "r²SCAN relaxation in VASP, 128 runs (164 atoms): 961 to 6,635 s each on 16 vCPUs (AMD EPYC, Intel Xeon).", "HSE06 single point in VASP, 4 runs (164 atoms): 1,147 to 1,885 s each on 16 vCPUs (AMD EPYC, Intel Xeon)."]}